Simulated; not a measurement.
{"formula": "CuAuO2", "space_group": "I4_122", "property": "band gap", "method": {"name": "HSE06, without phonons or spin–orbit coupling", "program": "dft", "known_error": "In our tests on nine magnetic oxides of copper, HSE06's gap was always wider than the measured one, by 1.4 eV on average."}, "notes": ["The least direct gap is taken within one spin.", "HSE06's band edges were sought on its k-mesh, at points where the ground state's bands lie at or near their edges, and where its own levels pointed to a narrower gap. So a place that symmetry doesn't fix is usually taken from those bands, and is only rough.", "HSE06 can hold up moments and open a false gap in a compound of more than divalent copper that is really a metal.", "HSE06 with spin–orbit coupling isn't set up here for magnets.", "Spin–orbit coupling, which is left out, may change this gap.", "Coordinates of k are in the reciprocal axes of the conventional cell.", "The remaining notes are on the crystal's structure and ground state.", "r²SCAN binds monovalent Cu in oxides too weakly against divalent Cu and the metal, by about 0.1 eV for each Cu atom in our test against measurement. So it makes Cu₂O unstable against CuO and Cu, though the real one is stable.", "Without a U, r²SCAN can turn an insulating oxide or halide with moments into a metal.", "r²SCAN can give a metal moments that are too large, or that the real one lacks, and can choose the wrong order."], "caution": "The crystal's structure or ground state is in some doubt; see the notes after the results.", "structure": {"cell": {"a": 4.386, "c": 10.628}, "sites": [["Cu", "4a", 0, 0, 0], ["Au", "4b", 0, 0, 0.5], ["O", "8f", 0.2273, 0.25, 0.125]], "relaxed_in": "r²SCAN", "starting_structure": "a calculated one from the Alexandria database"}, "values": {"band_gap_eV": 0.59, "gap_type": "indirect", "valence_top_at": "near k = (0, 0, 0.67)", "conduction_bottom_at": "near k = (0.38, 0, 1)", "least_direct_gap_eV": 0.93, "least_direct_gap_at": "zone-boundary point k = (0, 0, 1)", "band_gap_with_spin_orbit_eV": null, "sizes_of_the_largest_moments_within_atomic_spheres_μB": {"Cu": 0.67, "Au": 0.46}}, "ground_state": {"method": "r²SCAN", "program": "dft", "energy_above_hull_meV_per_atom": 152, "band_gap_eV": 0.0, "band_gap_with_spin_orbit_eV": 0.0, "magnetic_order": "ferrimagnetic", "kind_of_order_is_decided_in_this_method": false}, "notes_on_the_results": {"notes": ["Both edges belong to the minority spin.", "The structure was relaxed as a metal's, since r²SCAN leaves it no gap.", "The remaining notes are on the crystal's structure and ground state.", "The crystal lies 152 meV per atom above another structure of this formula, one built by analogy with a form of AgCuO₂, in space group P6_3/mmc."]}, "run_times": {"this_property": ["HSE06 single point with band energies, 2 runs (8 atoms, 147 k-points, spin-polarised): 52 s (bands at 3 k-points) and 79 s (bands at 11 k-points) on 16 vCPUs (Intel Xeon).", "PBEsol+U single point (8 atoms, 32 k-points, spin-polarised): 8 s on 4 vCPUs (Intel Xeon).", "HSE06 single point (8 atoms, 147 k-points, spin-polarised): 48 s on 16 vCPUs (Intel Xeon).", "Together these used 48 vCPU-minutes."]}}